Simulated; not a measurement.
{"formula": "PtPS", "space_group": "Pbcn", "property": "relaxed structure and formation energy", "method": {"name": "r²SCAN+rVV10", "program": "our DFT code", "known_error": "On layered crystals in our tests, it missed measured formation enthalpies by 0.08 eV per atom and volumes by 1.9% on average. Its competing phases and elements may have used any of our builds. Put on one zero, their energies agreed within 0.13 meV per atom in nine of ten, but about one magnetic run in fifty ended in another state."}, "notes": ["The values with spin–orbit coupling rest on a further run, with no atom moved. All the others leave it out. In our tests on six compounds, our DFT code and VASP differed by 0.01 eV per atom on average in the coupling's effect on the formation energy.", "The hull is built from a list of measured and predicted phases of these elements, in the same method. Most of those were relaxed by a learned potential and then loosely by DFT, which in a few left the potential's cell as it was.", "In our tests the cohesive energies of 22 transition metals missed by 0.4 eV per atom on average, and a compound carries its elements' errors in proportion.", "The formation energy is relative to fcc Pt, black P (measured enthalpies usually start from red P or else from white P, which lies higher) and orthorhombic S₈.", "The gap in r²SCAN+rVV10 is typically 20 to 30% too narrow, by our tests."], "caution": "Some of these results are doubtful; see the notes after them.", "structure": {"cell": {"a": 13.922, "b": 5.644, "c": 5.668}, "sites": [["Pt", "8d", 0.1095, 0.2461, 0.1584], ["P", "8d", 0.0793, 0.1311, 0.7825], ["S", "8d", 0.1498, 0.3653, 0.5453]], "relaxed_in": "r²SCAN+rVV10", "before_relaxation": {"source": "a guess, made by putting other elements into another crystal's structure, and relaxing or resizing it with learned potentials", "space_group": "Pbcn", "cell": {"a": 15.803, "b": 5.624, "c": 5.656}, "sites": [["Pt", "8d", 0.0977, 0.2449, 0.1587], ["P", "8d", 0.0702, 0.1325, 0.7827], ["S", "8d", 0.1351, 0.3634, 0.5465]]}}, "values": {"formation_energy_eV_per_atom": -0.608, "energy_above_hull_meV_per_atom": 12, "cohesive_energy_eV_per_atom": 4.86, "band_gap_eV": 1.77, "gap_is_direct": false, "least_direct_gap_eV": 1.94, "density_g_per_cm3": 7.7, "volume_Å3_per_atom": 18.55, "magnetic_order": "none", "formation_energy_with_spin_orbit_eV_per_atom": -0.585, "band_gap_with_spin_orbit_eV": 1.68, "least_direct_gap_with_spin_orbit_eV": 1.86, "dimensions_of_bonding": 2, "is_polar": false, "nearest_neighbours_Å": {"P–S": 2.13, "Pt–P": 2.27}, "neighbours": {"Pt": "2 P at 2.27 and 2.28 Å and 2 S at 2.35 and 2.36 Å [PtP₂S₂ square, angles 86 to 93°]", "P": "1 S at 2.13 Å, 1 P at 2.24 Å and 2 Pt at 2.27 and 2.28 Å", "S": "1 P at 2.13 Å and 2 Pt at 2.35 and 2.36 Å"}, "shortest_distances_of_other_pairs_Å": {"Pt–Pt": 3.22}, "lowest_mixture_of_other_formulas": [{"formula": "PtP2", "space_group": "Pa-3", "share_of_atoms": 0.5, "formation_energy_eV_per_atom": -0.797, "structure_is_from": "the Materials Project"}, {"formula": "PtS2", "space_group": "P-3m1", "share_of_atoms": 0.5, "formation_energy_eV_per_atom": -0.444, "structure_is_from": "the Materials Project"}], "energy_above_that_mixture_meV_per_atom": 12}, "notes_on_the_results": {"notes": ["DFT reaches this structure both by itself and after a learned potential has taken the relaxation's first steps. No distortion of lower symmetry was looked for, except any that an order of spins or orbitals brings, so the crystal may be unstable against one.", "In a separate calculation of its elastic constants at 0 K, a strain lowered the structure's energy, so it came out mechanically unstable. These values are for it undistorted.", "The strongest bonds, judged by their lengths, form layers, and the shortest contact between those is Pt–S at 3.47 Å.", "Learned potentials relaxed some other structures of this formula and put them higher, and DFT didn't calculate them, so one may still be lower.", "No moments survive from a start with parallel spins.", "The band gap is indirect, from the zone-boundary point k = (0.5, 0.5, 0) to a point near k = (0.39, 0.36, 0.38). The least direct gap lies at a point near k = (0.34, 0.4, 0.35). Here k is in the reciprocal axes of the conventional cell."]}, "run_times": {"relaxation_and_ground_state": ["The learned potential PET-MAD, first guess at the structure, which DFT may not use (24 atoms): 15 s on 4 vCPUs (Intel Xeon).", "Our DFT code, r²SCAN+rVV10 single point, 3 runs (24 atoms, 18 k-points): from 31 s to 45 s (spin-polarised) on 4 vCPUs (AMD EPYC), summing to 1.9 min.", "Our DFT code, r²SCAN+rVV10 relaxation, 4 runs (24 atoms): from 8 s (18 k-points, 4 steps) to 17 s (18 k-points, 8 steps) on 16 vCPUs (AMD EPYC), summing to 52 s.", "Our DFT code, r²SCAN+rVV10 single point with band energies, 3 runs (24 atoms, 24 k-points): from 14 s (bands at 49 k-points) to 19 s (bands at 62 k-points) on 16 vCPUs (AMD EPYC), summing to 49 s.", "Our DFT code, r²SCAN+rVV10+SOC single point with band energies (24 atoms, 18 k-points, bands at 16 k-points): 28 s on 16 vCPUs (AMD EPYC).", "Together these used 43 vCPU-minutes."]}}